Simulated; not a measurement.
{"formula": "NaCaScBr6", "space_group": "P-31c", "property": "band gap", "method": {"name": "HSE06, without phonons or spin–orbit coupling, but for the values that name the coupling", "program": "dft"}, "structure": {"cell": {"a": 7.04, "c": 12.665}, "sites": [["Na", "2b", 0, 0, 0], ["Ca", "2c", "1/3", "2/3", 0.25], ["Sc", "2d", "2/3", "1/3", 0.25], ["Br", "12i", 0.0238, 0.3628, 0.6281]], "relaxed_in": "r²SCAN+rVV10", "starting_structure": "a calculated one from the Alexandria database"}, "values": {"band_gap_eV": 4.49, "gap_type": "indirect", "valence_top_at": "Γ", "conduction_bottom_at": "L", "least_direct_gap_eV": 4.61, "least_direct_gap_at": "M", "band_gap_with_spin_orbit_eV": 4.39}, "ground_state": {"method": "r²SCAN+rVV10", "program": "dft", "energy_above_hull_meV_per_atom": 8, "band_gap_eV": 3.51, "magnetic_order": "none"}, "notes_on_the_results": {"notes": ["The gap with spin–orbit coupling is HSE06's, less the 0.10 eV that the coupling takes from the gap in r²SCAN on this structure."], "on_the_method": {"known_error": "In our tests on ten ionic halides to which it gave 4 to 6 eV, HSE06 was 1.1 to 2.6 eV narrower than the measured band gap."}}, "run_times": {"this_property": ["HSE06 single point with band energies (18 atoms, 12 k-points, bands at 2 k-points): 13 s on 16 vCPUs (AMD EPYC).", "r²SCAN single point, 2 runs (18 atoms): 9 s (32 k-points) and 13 s (75 k-points) on 4 vCPUs (AMD EPYC).", "r²SCAN single point with band energies (18 atoms, 32 k-points, bands at 25 k-points): 7 s on 16 vCPUs (AMD EPYC).", "r²SCAN single point with band energies (18 atoms, 32 k-points, bands at 10 k-points): 12 s on 4 vCPUs (AMD EPYC).", "r²SCAN+SOC single point with band energies (18 atoms, 32 k-points, with a search for the band edges over many further k-points): 21 s on 16 vCPUs (Intel Xeon).", "Together these used 13 vCPU-minutes.", "Of these, the runs added for a study of the band edges with spin–orbit coupling (methods run: r²SCAN, r²SCAN+SOC) used 9.7 vCPU-minutes.", "A calculation may also rest on runs that weren't added for it."]}}